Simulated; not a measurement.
{"title": "Selective deposition: MoCl₅ [molybdenum pentachloride] on a layer of the inhibitor triazole [1,2,4-triazole] on bare Mo(110)", "layer": {"each_molecule_binds_by": "triazole → C₂H₃N₃*", "molecules_in_the_full_cell": 4, "molecules_per_nm2": 2.6, "note": "The layer is taken as given here, whether or not it would form and last at a process's temperature."}, "notation": "A star marks what is bound to the surface, and an inhibitor's group is written as its formula in square brackets.", "series": [{"series": "Selective deposition: MoCl₅ [molybdenum pentachloride] on a layer of triazole [1,2,4-triazole] on each surface", "what_changes": "the surface"}, {"series": "Selective deposition: each precursor on a layer of triazole [1,2,4-triazole] on bare Mo(110)", "what_changes": "the precursor"}, {"series": "Selective deposition: MoCl₅ [molybdenum pentachloride] on a layer of each inhibitor on bare Mo(110)", "what_changes": "the inhibitor"}], "method": {"slab": "The slab was cut from the bulk crystal, with 4 atomic layers. The lowest 2 are held at the bulk's places. Its pattern was then repeated in a wider cell. Learned potentials proposed the layer's packing. For this record DFT relaxed all but the 44 held atoms of the slab's 120 (Mo₈₈C₈H₁₂N₁₂), in a periodic cell of 12.96 by 13.34 Å at 117° (1.54 nm²) that is 25 Å high. Those atoms and that height are the full layer's.", "dft": "Plane-wave PAW DFT, with a cutoff of 510 eV (around which the plane waves fade out), a 2×2 mesh of k-points shifted from Γ by 0.5 and 0.5 of a step, Gaussian smearing of 0.2 eV and a dipole correction. Each gas is one molecule in a box, at the same cutoff. Structures were converged on r²SCAN+rVV10's own forces, to 0.05 eV/Å, or at worst 0.1, unless a doubt says otherwise, by our optimiser, in which a learned potential only chooses the next point. Each energy is then a single point with a search for lower electronic states, magnetic ones included. The values in optB88-vdW and rev-vdW-DF2 are such single points on r²SCAN+rVV10's structures, and not those methods' own minima or saddles. The values on a finer k-mesh are single points on the same structures.", "search": "The structures were proposed by the potential PET-MAD (PET-MAD-S 1.6, learned from r²SCAN without spin), with D3(BJ) added. For binding, the whole precursor was dropped on the layer from up to 32 starts, and the lowest were briefly annealed with the layer. A reaction's own start counts as bound too, unless the potential's way in to it has a hump that would hinder it. A lower start behind such a hump is noted, or listed as a reaction if it binds by over 1.8 eV. Each search's energies count from the lowest, in DFT, of a few forms of the layer alone, among them any lower one that it had itself made. These reactions were searched, unless a note says otherwise: the sort that is fastest on the clean face and up to two others, at the roomiest places that the layer leaves, and the likeliest of a few sorts of attack on the inhibitor. For each, the precursor was lowered into the layer from up to 32 starts, held with its bonds half made, and annealed. The lowest structures were climbed to saddles, or scanned along those bonds. Where the top was low, the precursor was also drawn back out by stages, to look for a higher point on its way in. DFT then converged the best path's top and its products, but didn't follow the path between them. A saddle has a negative curvature in DFT along the reacting bonds, and may have soft unstable motions besides. Where none was reached, the top is a structure that springs held, without the springs' energy, which can lie above or below the true saddle. Where the way in has a top too, the values are for the one whose free energy at 500 K is estimated to be higher, and each rate takes whichever is higher by its own method and temperature. A second learned potential also annealed some of the best structures, and its structure is used where DFT found that clearly lower. A lower pose or path, or another reaction altogether, may exist.", "warnings": "The optimiser's points go through the program's interface for dynamics, which can warn of a trajectory's energy whenever the search jumps to an unrelated structure. A real change of electronic state at a given structure shows against its single point, and is then listed as a doubt.", "states": "All of these are r²SCAN+rVV10's, unless a key names another method. An atom's number is its place in the cell, and a bonded neighbour is any atom within about 1.3 times the sum of the covalent radii, which at a saddle can be a mere contact. Energies count from the surface before the step, with any arriving gas far away. Atoms' moments are Hirshfeld's. The dipole is the whole cell's, and is positive where its positive end is on top. The room above a site is the mean distance to the inhibitors' nearest heavy atom from points 1.5, 3 and 4.5 Å above it, each counted up to 6 Å. Positions are those of the precursor and the atoms that hold it, with the vacuum along +z.", "rates": "Rates are by transition-state theory, from each named method's energies on r²SCAN+rVV10's structures, with a value for each temperature. The spread is the range of the methods' logarithms. rev-vdW-DF2 and optB88-vdW are close kin, so their agreement shows little. Gases are ideal, with their translation, rigid rotation, symmetry number and spin. Vibrations from the clean face are r²SCAN+rVV10's harmonic ones for the same sort of state without the inhibitor, so they leave out any entropy that crowding takes. Estimated vibrations come from a rule of ours, which turns a gas's rigid motions into soft vibrations and is fitted to calculated ones, so their prefactors are only typical ones. On 919 calculated states, most of them outside that fit, it misses the free energy's thermal part by 12% on average (about 13-fold in a rate at 280 °C), and by far more with bulky ligands, so it's shifted to match a like calculated state where there is one. Every site is taken to cover 0.2 nm², to match the calculated one, to ignore its neighbours and to trap each molecule that strikes it while it's empty. Desorption follows from that by detailed balance. “At once” marks a constant over kT/h, about 10¹³ s⁻¹, where this theory fails and no spread is given. A reaction's rate is how fast an unreacted site is converted for good, if that were its only reaction. A product can fall back until its by-product leaves, or until a further step uses it up, which is assumed to take a second. Only the time that a site spends unreacted is counted, so a rate can exceed that step's. A reaction with no barrier, whose product lies below the bound molecule, is taken straight from the gas, with no wait as that molecule, so its rate is an upper limit. The rate includes the wait for a molecule, so it can't exceed the collisions, and methods that all reach that limit may still differ on the barrier. Tunnelling, other conformers and a weakly bound molecule's free gliding are left out, so the spread isn't the whole error. These are single steps on an ideal face, and not rates of growth."}, "known_errors": ["This method's transition states missed our check against measurements: r²SCAN+rVV10 put 18 of 19, mostly of small molecules on silicon and metals, lower against the gas than experiments do, and was off by 0.38 eV on average (76% of their mean size, or 3.7 decades in a rate at 250 °C), and rev-vdW-DF2 by 0.30 eV (59%). A second check judged r²SCAN+rVV10's mean errors by pass marks that we fixed beforehand. Its measurements are mostly of small molecules, and its desorptions mostly of weakly bound ones, near 200 K. The 55 free-energy barriers to desorption from metals were 22% off, mostly too high, which passes, but is no better than guessing one value for all (rev-vdW-DF2 was 30% off, mostly too low, and misses). Without Au and Ag r²SCAN+rVV10's error is 32%, which would miss. The 31 on bare oxides and graphite were 18% off, which passes (rev-vdW-DF2 was 29% off, and misses). The 20 prefactors of desorption were 1.5 decades off, mostly too high, which only just passes, but is no better than guessing one value for all. The 16 free-energy barriers to a first reaction on metals were 26% off, mostly too low, which misses (rev-vdW-DF2 was 26% off, mostly too low, and misses). The 14 free-energy barriers to a layer's decomposition on metals were 51% off, mostly too high, which misses, and is no better than guessing one value for all (rev-vdW-DF2 was 50% off, and misses). The worst was four times too high, in a perfect layer that left its fragments no free site, and 3 more layers gave no value. The 10 chances that a precursor reacts at a collision were 4.2 decades off, too high in 8, which misses, and is no better than guessing one value for all (rev-vdW-DF2 was 4.0 decades off, too high in 8, and misses). About half of those references are our estimates from the dose that saturates a face, whereas the calculation is for its best site. The 12 chances that H₂ or CH₄ reacts at a collision with a metal were 1.6 decades off, too high in 12, which passes (rev-vdW-DF2 was 1.0 decades off, too high in 10, and passes). The 43 full layers' densities were 27% off, which misses. On metals the outcome was right for 42 of 43 molecules that react on heating, and 18 of 27 that leave whole, which misses. Another 5 of its slowest cases hadn't ended. No rate was checked for a precursor of Mo, Ru or Hf, on a native oxide, or for any precursor on a layer.", "The layer is one packing in a small periodic cell, on an ideal slab, and a missing molecule repeats in every cell. A real layer has a range of gaps, and boundaries and dirt, and can spread aside to make room. A co-reactant can also change it, as by hydrolysing a silane's remaining ligands. So these numbers don't say whether a real film grows. No barrier in a layer has been checked against a measurement.", "Forty cases on layers were searched again, from another seed and with twice the effort. In r²SCAN+rVV10, 76 bound states moved by 0.06 eV on average (5% of the binding), and three were lower by 0.2 to 0.9 eV. 126 reactions' tops moved by 0.15 eV (13% of their mean distance from the gas's level): 12 were lower by 0.2 to 1.3 eV, and 14 higher by 0.2 to 1.0. So the fastest rate at 250 °C moved over a hundredfold on 17 of 75 faces. Both searches share their potentials and their rules for sites, and can miss the same path.", "Outside the rates, energies are electronic ones, extrapolated to no smearing, with no zero-point, thermal or entropy terms and no spin–orbit coupling. They hold for this slab and coverage, and the slab's size wasn't varied for this case.", "These are calculated steps on ideal slabs, and no forecast of whether or where a film grows, even where the methods agree. A rule that we built on such steps called 22 of 50 published cases of selective deposition rightly (44%), where always saying “no selectivity” gets 25."], "on_the_full_layer": {"the_layer_alone": {"room_above_the_roomiest_site_Å": 2.8, "work_function_eV": 3.49, "dipole_e_Å": 1.13}, "binding": {"value": {"quantity": "adsorption energy of the whole precursor, which is negative where it binds", "eV": {"r²SCAN+rVV10": -2.83, "optB88-vdW": -2.24, "rev-vdW-DF2": -2.11, "r²SCAN+rVV10 on a finer k-mesh": -2.79}, "agreement": "The slab's 3 methods with dispersion agree on the sign, and span 0.72 eV, or 25% of r²SCAN+rVV10's value."}, "held_by": "bonding of its Cl to the face's Mo, bonding of its Mo to an inhibitor's N and hydrogen bonding of its Cl to an inhibitor's H", "shortest_distances_Å": {"its Cl to the face's Mo": 2.52, "its Mo to an inhibitor's N": 2.25}, "height_of_its_Mo_above_the_undisturbed_layer's_highest_heavy_atom_Å": 1.3, "bader_charge_of_the_bound_molecule_e": -1.2}, "reactions": [{"sort": "scission of its Mo–Cl bond", "equation": "MoCl₅ → MoCl₄* + Cl*", "outcome": "No barrier to the change of bonds was calculated, since in the learned potential this path's top lay over 0.4 eV under the gas, and the precursor didn't stay whole at its start.", "values": [{"quantity": "reaction energy with all the products on the surface, from the layer and the gas apart", "eV": {"r²SCAN+rVV10": -3.92, "optB88-vdW": -3.49, "rev-vdW-DF2": -3.41, "r²SCAN+rVV10 on a finer k-mesh": -3.88}, "agreement": "The slab's 3 methods with dispersion agree on the sign, and span 0.51 eV, or 13% of r²SCAN+rVV10's value."}], "states": [{"state": "the products on the surface", "energy_eV": -3.92, "lengths_Å": {"Mo121–Cl123": 3.73, "Mo121–Mo75": 3.63, "Cl123–Mo84": 2.41}, "height_of_its_Mo_above_the_undisturbed_layer's_highest_heavy_atom_Å": 1.0, "bonded_neighbours_Å": {"Mo75": "N117 2.09, C113 2.45, 10 Mo at 2.56 to 3.36, Cl123 2.57", "Mo84": "Cl123 2.41, 10 Mo at 2.61 to 3.16", "Mo121": "N117 2.12, N90 2.24, Cl125 2.33, Cl124 2.37, Cl126 2.38, Cl122 2.61, Mo80 3.34", "Cl123": "Mo84 2.41, Mo71 2.55, Mo75 2.57"}, "bader_charges_e": {"Mo75": 0.48, "Mo84": 0.23, "Mo121": 1.84, "Cl123": -0.6}, "moments_muB": {"cell": 1.96, "Mo75": 0.0, "Mo84": -0.01, "Mo121": 1.78, "Cl123": 0.0}, "work_function_eV": 5.2, "dipole_e_Å": -0.32}], "positions_Å": {"the products on the surface": "Mo71 8.06 1.62 12.79; Mo75 5.80 3.68 12.72; Mo80 3.06 3.38 12.72; Mo84 8.47 4.39 12.54; Mo85 0.51 2.68 12.67; N90 4.64 0.73 14.88; N117 4.46 4.13 14.26; Mo121 4.14 2.71 15.80; Cl122 1.71 2.97 14.86; Cl123 7.58 3.40 14.55; Cl124 2.95 1.49 17.46; Cl125 6.09 2.51 17.05; Cl126 3.55 4.70 16.98"}}, {"sort": "the reaction of a pose as DFT relaxed it", "equation": "MoCl₅ → its products* (Mo–Cl parted)", "outcome": "A pose that the learned potential had reached from the gas, with springs keeping the precursor whole, reacted as DFT relaxed it. No barrier before that pose was searched for.", "values": [{"quantity": "reaction energy with all the products on the surface, from the layer and the gas apart", "eV": {"r²SCAN+rVV10": -3.43, "optB88-vdW": -2.84, "rev-vdW-DF2": -2.71, "r²SCAN+rVV10 on a finer k-mesh": -3.37}, "agreement": "The slab's 3 methods with dispersion agree on the sign, and span 0.72 eV, or 21% of r²SCAN+rVV10's value."}], "states": [{"state": "the products on the surface", "energy_eV": -3.43, "height_of_its_Mo_above_the_undisturbed_layer's_highest_heavy_atom_Å": 1.8, "bonded_neighbours_Å": {"Mo121": "N90 2.14, Cl122 2.31, Cl123 2.31, Cl125 2.35, Cl126 2.73, Cl124 2.77"}, "bader_charges_e": {"Mo121": 1.76}, "moments_muB": {"cell": 2.64, "Mo121": 2.09}, "work_function_eV": 5.29, "dipole_e_Å": -0.39}]}], "not_searched": ["No further reaction was searched, since in the learned potential the precursor reacts freely with the face itself."], "rates": {"celsius": [250, 400, 550], "gas_pressure_Pa": 10, "log10_collisions_with_a_site_per_second": [4.1, 4.1, 4.0], "the_whole_molecule": {"vibrations": "estimated", "entropy_of_adsorption_J_per_mol_K_at_400_C_and_1_bar": -195, "desorption": {"log10_prefactor_per_second_at_400_C": 18.1, "arrhenius_activation_energy_eV_at_400_C": {"r²SCAN+rVV10": 2.69, "rev-vdW-DF2": 1.97, "optB88-vdW": 2.1}, "log10_rate_constant_per_second": {"r²SCAN+rVV10": [-7.9, -2.1, 1.6], "rev-vdW-DF2": [-1.0, 3.3, 6.0], "optB88-vdW": [-2.2, 2.4, 5.2], "spread": [6.9, 5.4, 4.4]}}, "log10_share_of_sites_taken_if_it_did_not_react": {"r²SCAN+rVV10": [0.0, 0.0, 0.0], "rev-vdW-DF2": [0.0, -0.1, -1.9], "optB88-vdW": [0.0, 0.0, -1.2], "spread": [0.0, 0.1, 1.9]}}, "reactions": [{"equation": "MoCl₅ → MoCl₄* + Cl*", "note": "No barrier was found on the path to its product, so its rate is an upper limit.", "vibrations": "from the clean face and estimated", "log10_chance_that_a_colliding_molecule_reacts_before_it_leaves": {"r²SCAN+rVV10": [0.0, 0.0, 0.0], "rev-vdW-DF2": [0.0, 0.0, 0.0], "optB88-vdW": [0.0, 0.0, 0.0], "spread": [0.0, 0.0, 0.0]}, "log10_rate_per_site_per_second_if_it_were_the_only_reaction": {"r²SCAN+rVV10": [4.1, 4.1, 4.0], "rev-vdW-DF2": [4.1, 4.1, 4.0], "optB88-vdW": [4.1, 4.1, 4.0], "spread": [0.0, 0.0, 0.0]}}, {"equation": "MoCl₅ → its products* (Mo–Cl parted)", "note": "No barrier was found on the path to its product, so its rate is an upper limit.", "vibrations": "estimated", "log10_rate_per_site_per_second_if_it_were_the_only_reaction": {"r²SCAN+rVV10": [4.1, 4.1, 4.0], "rev-vdW-DF2": [4.1, 4.1, 1.7], "optB88-vdW": [4.1, 4.1, 2.5], "spread": [0.0, 0.0, 2.3]}}]}}, "on_the_layer_with_one_molecule_missing": {"the_layer_alone": {"room_above_the_roomiest_site_Å": 4.0, "work_function_eV": 3.69, "dipole_e_Å": 0.97}, "binding": {"value": {"quantity": "adsorption energy of the whole precursor, which is negative where it binds", "eV": {"r²SCAN+rVV10": -7.21, "optB88-vdW": -6.5, "rev-vdW-DF2": -6.56, "r²SCAN+rVV10 on a finer k-mesh": -7.16}, "agreement": "The slab's 3 methods with dispersion agree on the sign, and span 0.71 eV, or 10% of r²SCAN+rVV10's value."}, "held_by": "bonding of its Mo to the face's Mo, bonding of its Cl to the face's Mo and hydrogen bonding of its Cl to an inhibitor's H", "shortest_distances_Å": {"its Cl to the face's Mo": 2.46, "its Mo to the face's Mo": 2.71}, "height_of_its_Mo_above_the_undisturbed_layer's_highest_heavy_atom_Å": 0.0, "bader_charge_of_the_bound_molecule_e": -1.89}, "reactions": [{"sort": "scission of its Mo–Cl bond", "equation": "MoCl₅ → MoCl₄* + Cl*", "outcome": "No barrier to the change of bonds was calculated, since in the learned potential this path's top lay over 0.4 eV under the gas, and the precursor didn't stay whole at its start.", "values": [{"quantity": "reaction energy with all the products on the surface, from the layer and the gas apart", "eV": {"r²SCAN+rVV10": -7.42, "optB88-vdW": -6.7, "rev-vdW-DF2": -6.77, "r²SCAN+rVV10 on a finer k-mesh": -7.35}, "agreement": "The slab's 3 methods with dispersion agree on the sign, and span 0.72 eV, or 10% of r²SCAN+rVV10's value."}], "states": [{"state": "the products on the surface", "energy_eV": -7.42, "lengths_Å": {"Mo113–Cl114": 3.72, "Mo113–Mo81": 2.91, "Cl114–Mo82": 2.49}, "height_of_its_Mo_above_the_undisturbed_layer's_highest_heavy_atom_Å": 0.0, "bonded_neighbours_Å": {"Mo81": "Cl116 2.45, 11 Mo at 2.64 to 3.20", "Mo82": "Cl114 2.49, 11 Mo at 2.60 to 3.40", "Mo113": "Cl117 2.35, Cl116 2.40, Cl118 2.42, Cl115 2.59, Mo77 2.51, Mo81 2.91, Mo76 2.99, Mo82 3.40", "Cl114": "Mo87 2.49, Mo82 2.49"}, "bader_charges_e": {"Mo81": 0.24, "Mo82": 0.25, "Mo113": 1.01, "Cl114": -0.62}, "moments_muB": {"cell": 0.89, "Mo81": -0.05, "Mo82": 0.02, "Mo113": 0.96, "Cl114": 0.0}, "work_function_eV": 4.3, "dipole_e_Å": 0.45}], "positions_Å": {"the products on the surface": "Mo72 7.64 -1.05 12.59; Mo73 7.24 -3.77 12.70; Mo76 5.37 1.12 12.59; Mo77 4.93 -1.60 12.63; Mo81 2.67 0.58 12.74; Mo82 2.25 -2.08 12.62; Mo87 -0.40 -2.76 12.81; Mo113 4.34 -0.56 14.83; Cl114 1.02 -2.24 14.78; Cl115 6.59 -1.85 14.75; Cl116 2.43 0.86 15.17; Cl117 3.79 -2.09 16.53; Cl118 5.78 1.37 15.05"}}], "not_searched": ["No further reaction was searched, since in the learned potential the precursor reacts freely with the face itself."], "note_on_the_rates": "The bound precursor hardly leaves at these temperatures, so its metal is taken up however slowly it then reacts.", "rates": {"celsius": [250, 400, 550], "gas_pressure_Pa": 10, "log10_collisions_with_a_site_per_second": [4.1, 4.1, 4.0], "the_whole_molecule": {"vibrations": "estimated", "entropy_of_adsorption_J_per_mol_K_at_400_C_and_1_bar": -195, "desorption": {"log10_prefactor_per_second_at_400_C": 18.1, "arrhenius_activation_energy_eV_at_400_C": {"r²SCAN+rVV10": 7.07, "rev-vdW-DF2": 6.42, "optB88-vdW": 6.36}, "log10_rate_constant_per_second": {"r²SCAN+rVV10": [-50.1, -34.9, -25.2], "rev-vdW-DF2": [-43.9, -30.0, -21.3], "optB88-vdW": [-43.2, -29.5, -20.9], "spread": [6.9, 5.4, 4.3]}}, "log10_share_of_sites_taken_if_it_did_not_react": {"r²SCAN+rVV10": [0.0, 0.0, 0.0], "rev-vdW-DF2": [0.0, 0.0, 0.0], "optB88-vdW": [0.0, 0.0, 0.0], "spread": [0.0, 0.0, 0.0]}}, "reactions": [{"equation": "MoCl₅ → MoCl₄* + Cl*", "note": "No barrier was found on the path to its product, so its rate is an upper limit.", "vibrations": "from the clean face and estimated", "log10_chance_that_a_colliding_molecule_reacts_before_it_leaves": {"r²SCAN+rVV10": [0.0, 0.0, 0.0], "rev-vdW-DF2": [0.0, 0.0, 0.0], "optB88-vdW": [0.0, 0.0, 0.0], "spread": [0.0, 0.0, 0.0]}, "log10_rate_per_site_per_second": {"r²SCAN+rVV10": [4.1, 4.1, 4.0], "rev-vdW-DF2": [4.1, 4.1, 4.0], "optB88-vdW": [4.1, 4.1, 4.0], "spread": [0.0, 0.0, 0.0]}}]}}, "run_times": ["annealing of the layer with the learned potential PET-MAD and D3(BJ), 2 runs (112 to 120 atoms): 278 to 330 s each on 16 vCPUs (AMD EPYC).", "search for the precursor's poses on the layer with the learned potential PET-MAD and D3(BJ), 2 runs (118 to 126 atoms): 598 to 602 s each on 16 vCPUs (AMD EPYC).", "search for the precursor's reaction in the layer with the learned potential PET-MAD and D3(BJ), 2 runs (118 to 126 atoms): 1,773 to 2,047 s each on 16 vCPUs (AMD EPYC).", "r²SCAN+rVV10 relaxation of a molecule in the DFT code, with the learned potential PET-MAD choosing the steps (6 atoms): 102 s on 8 vCPUs (AMD EPYC).", "r²SCAN+rVV10 single point of a molecule in the DFT code, with a search for lower electronic states, 2 runs (6 atoms): 48 to 49 s each on 8 vCPUs (AMD EPYC).", "r²SCAN+rVV10 relaxation, with the learned potential PET-MAD choosing the steps, 8 runs (118 to 126 atoms): 425 to 1,806 s each on 32 vCPUs (AMD EPYC, Intel Xeon).", "anneals by molecular dynamics, and relaxations with a learned potential, and not DFT, 2 runs (118 to 126 atoms): 156 to 207 s each on one shared H100.", "r²SCAN+rVV10 single point, with a search for lower electronic states, 7 runs (112 to 126 atoms): 262 to 1,240 s each on 32 vCPUs (AMD EPYC, Intel Xeon).", "r²SCAN+rVV10 relaxation, with the learned potential PET-MAD choosing the steps, 2 runs (112 to 120 atoms): 57 to 131 s each on 16 vCPUs (AMD EPYC).", "r²SCAN+rVV10 single point, with a search for lower electronic states, 2 runs (112 to 120 atoms): 946 to 1,547 s each on 16 vCPUs (AMD EPYC, Intel Xeon).", "rev-vdW-DF2 single point, with a search for lower electronic states, 2 runs (112 to 120 atoms): 475 to 907 s each on 16 vCPUs (AMD EPYC, Intel Xeon).", "optB88-vdW single point, with a search for lower electronic states, 2 runs (112 to 120 atoms): 605 to 1,405 s each on 16 vCPUs (Intel Xeon).", "rev-vdW-DF2 single point of a molecule in the DFT code, with a search for lower electronic states (6 atoms): 35 s on 8 vCPUs (AMD EPYC).", "optB88-vdW single point of a molecule in the DFT code, with a search for lower electronic states (6 atoms): 52 s on 8 vCPUs (AMD EPYC).", "rev-vdW-DF2 single point, with a search for lower electronic states, 5 runs (118 to 126 atoms): 224 to 820 s each on 32 vCPUs (AMD EPYC, Intel Xeon).", "optB88-vdW single point, with a search for lower electronic states, 5 runs (118 to 126 atoms): 198 to 478 s each on 32 vCPUs (AMD EPYC, Intel Xeon).", "r²SCAN+rVV10 single point, with a search for lower electronic states, 5 runs (118 to 126 atoms): 717 to 1,335 s each on 60 vCPUs (AMD EPYC, Intel Xeon)."]}